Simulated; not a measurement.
{"formula": "Am3TaO6", "space_group": "P2_1/c", "property": "magnetic ordering temperature, exchange couplings and magnons", "method": {"name": "r²SCAN fit to collinear orders' energies, with a classical Monte Carlo", "program": "The DFT code and UppASD 6.0.2", "known_error": "Our tests had too few crystals with such spins to give its error."}, "notes": ["These values belong to the calculated collinear order, which may well not be the real one, and another order would have others.", "The couplings are from the energies of collinear orders, with the relaxed crystal held. 57 runs were made, in cells of up to 40 atoms. The k-meshes have 32 to 72 points.", "The Curie–Weiss temperature is much rougher than an ordering temperature, and can have the wrong sign where couplings compete.", "With the same couplings, quantum spins S would have mean-field and Curie–Weiss temperatures (S + 1)/S times as large as these classical ones.", "An element's sites are numbered as they come in the structure.", "The remaining notes are on the crystal's structure and ground state.", "Nearly all the compounds of Am from which the hull is built are copies of like elements' compounds, so a missing competing phase is likelier than usual.", "A partly filled 5f shell has several states in r²SCAN, and a calculation can end in one that is up to 0.1 eV per atom above the lowest, with another gap and another ranking of the magnetic orders. In our tests against measurement, r²SCAN bound trivalent americium too weakly, by about 0.8 eV for each Am atom, and tetravalent by 0.4. So it can make americium divalent where it really isn't.", "The ground state's moments on americium are the spins alone, without the orbital moments that spin–orbit coupling brings. In trivalent americium, the usual kind, the orbital moment cancels the spin, so americium may really have no moment.", "r²SCAN puts the filled 5f levels of americium too high and the empty ones too low, so the real gap may be much wider than r²SCAN's, as it was by 1.5 to 2 eV in our tests of three dioxides.", "With spin–orbit coupling a gap in r²SCAN is usually too narrow, so it needn't be nearer the real one than the gap without.", "r²SCAN can choose the wrong magnetic order, or give one to a crystal that really has none."], "caution": "Some of these results are doubtful; see the notes after them.", "structure": {"cell": {"a": 5.822, "b": 6.005, "c": 10.139, "beta": 124.65}, "sites": [["Am", "2a", 0, 0, 0], ["Am", "4e", 0.2682, 0.0555, 0.7479], ["Ta", "2d", 0.5, 0, 0.5], ["O", "4e", 0.1575, 0.043, 0.2762], ["O", "4e", 0.2853, 0.6823, 0.0598], ["O", "4e", 0.3971, 0.2241, 0.0684]], "relaxed_in": "r²SCAN", "starting_structure": "a guess, made by putting other elements into another crystal's structure, with its cell estimated from like compounds, by learned potentials and a fit to DFT's volumes"}, "values": {"curie_temperature_K": null}, "ground_state": {"method": "r²SCAN", "program": "dft", "energy_above_hull_meV_per_atom": 0, "magnetic_order": "ferromagnetic", "kind_of_order_is_decided_in_this_method": false}, "notes_on_the_results": {"notes": ["The fit is too poor for any of the figures below to be given as a value. Such a misfit comes from couplings of more than two spins, from orbitals that are filled differently in different orders, or from longer couplings than could be fitted.", "They are fitted to E = −Σ J e·e over pairs of unit vectors, so a positive J favours parallel spins. There are 7 couplings, out to 4.3 Å, which take in those of longer bonds. Of the couplings, 2 are too small to tell from none, and taken as none. The fit misses the energies by 7.9 meV per spin, where those energies span 75 meV per spin. The spins are Am1 6.4 and Am2 6.8 μB, by the orders' net moments. Spin–orbit coupling is left out, and the functional describes the f moments of Am badly, so what follows may be far from the truth.", "The chief couplings in meV, each with the first atom's number of such neighbours: Am1–Am2 +29.0 (2 at 3.38 Å), +9.6 (2 at 3.52 Å), +6.8 (2 at 3.69 Å), +6.9 (2 at 3.93 Å); Am2–Am2 −7.6 (2 at 4.02 Å).", "All of one atom's couplings add up to: Am1 +105, Am2 +37.2 meV.", "In the model this order is stable against every small turn, so no spiral, canting or other order lies lower.", "In a classical Monte Carlo (UppASD) it orders at 129 K, against 259 K in mean field. In one direction the order has next to no stiffness, so the Monte Carlo's figure depends much on the shape of the sample that was simulated, and isn't given as a value. The Curie–Weiss temperature is +225 K for these classical spins.", "Magnons, by UppASD's linear spin-wave theory without anisotropy: their band is 48 meV wide, and the long waves' energy doesn't go as the square of their wavevector, so no stiffness is given for them.", "The remaining notes are on the crystal's structure and ground state.", "The magnetic order is undecided, since the lowest states are too close to rank with confidence.", "The gap depends on the order: in r²SCAN and on the same k-points, another state, with opposed spins and no net moment, has a gap that is 0.09 eV wider."]}, "run_times": {"this_property": ["r²SCAN single point, 55 runs (spin-polarised): from 26 s to 6.7 min (both of those: 20 atoms, 72 k-points) on 16 vCPUs, summing to 2.2 h.", "r²SCAN single point, 2 runs (40 atoms, spin-polarised): 9.8 min (32 k-points) and 23 min (36 k-points) on 32 vCPUs (Intel Xeon).", "r²SCAN single point, with its SCF unconverged (40 atoms, 36 k-points, spin-polarised): 14 min on 16 vCPUs (Intel Xeon).", "UppASD, classical Heisenberg Monte Carlo temperature scan with the model's ground state and spin waves (6 spins and 20 couplings per cell, supercells of some thousands of spins): 19 s on 16 vCPUs (Intel Xeon).", "Together these used 56 vCPU-hours."]}}